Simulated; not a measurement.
{"formula": "C24H32N8O6S2", "space_group": "P-1", "property": "orbital make-up of the electronic states", "method": {"name": "r²SCAN+rVV10, with Löwdin's projections of the states", "program": "our DFT code", "known_error": "In our tests on 61 crystals, our DFT code and VASP agreed within 0.05 eV on a centre and 1 point on a share nine times in ten, but another choice of orbitals often changes a share by 10 to 60% of itself, and typically moves a centre by 0.1 eV, or by 0.3 for an early metal's d and 0.7 for a metal's p."}, "notes": ["Our DFT code projects the states on free atoms' orbitals, made orthogonal by Löwdin's method, and our own script averages over energy, so counts and shares are approximate.", "A shell's centre is the mean energy of the middle 80% of its filled states, over all its element's atoms, and its marks are the means around their 10% and 90% points. Its count includes its share of the bonds, so a formally empty shell has one too.", "Energies are from the valence-band top, and states are counted down to −12 eV. A shell may have gaps between its marks, so its centre is a mean and needn't be a level. Weight in a distant band can pull a mark far out, and the centre too.", "The shares of the highest filled and the lowest empty state are means over any states that are degenerate with them. Those within 0.3 eV can differ, since a flatter band nearby can outweigh that state.", "The rest of the states lies in shells that aren't named, such as most elements' outer s, or in no orbital, as between the atoms.", "The remaining notes are on the crystal's structure and ground state.", "In a crystal of molecules, the gap in r²SCAN+rVV10 was typically 35 to 45% narrower than by G₀W₀ in our tests."], "caution": "Some of these results are doubtful; see the notes after them.", "structure": {"cell": {"a": 7.979, "b": 7.923, "c": 11.78, "alpha": 109.43, "beta": 93.87, "gamma": 102.34}, "sites": [["C", "2i", -0.0059, 0.0088, 0.1832], ["C", "2i", 0.0128, 0.1485, 0.6377], ["C", "2i", 0.1341, 0.8748, 0.3078], ["C", "2i", 0.1381, 0.9533, 0.2177], ["C", "2i", 0.1528, 0.014, 0.7622], ["C", "2i", 0.1597, 0.0934, 0.6711], ["C", "2i", 0.1623, 0.4257, 0.3994], ["C", "2i", 0.293, 0.5605, 0.5019], ["C", "2i", 0.3313, 0.418, 0.0227], ["C", "2i", 0.3482, 0.566, 0.6148], ["C", "2i", 0.351, 0.5005, 0.9238], ["C", "2i", 0.4765, 0.7371, 0.668], ["H", "2i", -0.0045, 0.0685, 0.1127], ["H", "2i", 0.0146, 0.208, 0.567], ["H", "2i", 0.0517, 0.481, 0.3845], ["H", "2i", 0.1143, 0.2986, 0.4166], ["H", "2i", 0.2191, 0.3904, 0.3154], ["H", "2i", 0.2182, 0.3005, -0.0044], ["H", "2i", 0.2465, 0.8338, 0.3356], ["H", "2i", 0.2647, 0.9724, 0.7904], ["H", "2i", 0.2432, 0.5609, 0.9125], ["H", "2i", 0.3005, 0.1425, 0.5407], ["H", "2i", 0.3073, 0.4628, 0.6548], ["H", "2i", 0.3204, 0.5215, 0.1085], ["H", "2i", 0.3573, 0.3958, 0.8372], ["H", "2i", 0.399, 0.0584, 0.634], ["H", "2i", 0.4713, 0.2929, 0.1147], ["H", "2i", 0.4961, 0.2455, 0.9653], ["O", "2i", 0.2747, 0.9712, 0.0264], ["O", "2i", 0.3789, 0.7135, 0.4846], ["O", "2i", 0.4219, 0.8608, 0.1686], ["N", "2i", 0.3074, 0.1248, 0.6218], ["N", "2i", 0.4358, 0.2004, 0.2163], ["N", "2i", 0.4861, 0.3505, 0.0435], ["N", "2i", 0.4984, 0.827, 0.5908], ["S", "2i", 0.326, 0.9914, 0.1519]], "relaxed_in": "r²SCAN+rVV10", "starting_structure": "a measured one from the Crystallography Open Database"}, "values": {"filled_shells": {"C 2p": {"electrons_per_atom": 2.8, "centre_eV": -5.47, "lower_mark_eV": -9.4, "upper_mark_eV": -1.6}, "H 1s": {"electrons_per_atom": 0.6, "centre_eV": -6.46, "lower_mark_eV": -10.0, "upper_mark_eV": -4.1}, "O 2p": {"electrons_per_atom": 4.6, "centre_eV": -4.41, "lower_mark_eV": -8.2, "upper_mark_eV": -2.2}, "N 2p": {"electrons_per_atom": 3.6, "centre_eV": -5.13, "lower_mark_eV": -9.9, "upper_mark_eV": -0.7}, "S 3p": {"electrons_per_atom": 1.5, "centre_eV": -7.67, "lower_mark_eV": -10.8, "upper_mark_eV": -4.4}}, "shares_within_0.3_eV_of_the_valence_band_top_percent": {"C 2p": 49, "N 2p": 44, "O 2p": 4, "the rest": 2}, "shares_within_0.3_eV_of_the_conduction_band_bottom_percent": {"C 2p": 75, "N 2p": 8, "O 2p": 3, "S 3p": 2, "H 1s": 2, "the rest": 9}, "shares_of_the_highest_filled_state_percent": {"C 2p": 48, "N 2p": 45, "O 2p": 5, "the rest": 2}, "shares_of_the_lowest_empty_state_percent": {"C 2p": 86, "H 1s": 3, "N 2p": 2, "O 2p": 1, "the rest": 8}}, "ground_state": {"method": "r²SCAN+rVV10", "program": "our DFT code", "energy_above_hull_meV_per_atom": 246, "magnetic_order": "none"}, "notes_on_the_results": {"notes": ["What a shell has below the lowest energy that is counted, as in the 2s bands of N, O and F, is left out, so its count can be short. That limit may run through a band here, so the marks and centres of S 3p may depend on it."]}, "run_times": {"this_property": ["Our DFT code, r²SCAN+rVV10 single point with density of states (72 atoms, 48 k-points, 320-point k-mesh for the density of states): 2.5 min on 16 vCPUs (AMD EPYC)."]}}